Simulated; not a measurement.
{"step": "Si• + HF → Si–F + H", "site": "a dangling bond on Si, backed by two Si and one O", "place": "0.6 Å into the Si from interface 1, the upper (001) face of Si under SiO₂", "stack": "HfO₂/SiO₂ on Si(001)", "series": ["a molecule that passivates one dangling bond and frees an H atom (at H102, a dangling bond on Si, backed by two Si and one O) in a stack of HfO₂/SiO₂ on Si(001), by the molecule", "the step X• + HF → X–F + H (X is the site's own atom), at the dangling bonds in a stack of HfO₂/SiO₂ on Si(001)", "X• + HF → X–F + H (X is the site's own atom), at the dangling bond that H102 leaves in a stack of HfO₂/SiO₂ on Si(001), and in stacks of the same bonding, by the channel's share of Ge"], "model": "The clean cell has 289 atoms and is 10.9 × 10.9 Å in the plane. It repeats 16 Å of Si, 6 Å of amorphous SiO₂, 10 Å of amorphous HfO₂ and 6 Å of amorphous SiO₂, with no vacuum. The cell is a periodic stack of 16 Å of Si(001), at its own r²SCAN lattice in the plane, and 10 Å of amorphous HfO₂, of about 9.5 g/cm³, with 6 Å of amorphous SiO₂ between them on each side. The channel's two faces have 24 Si–O and 4 Si–H bonds, and 2 Si–Si between their own atoms. The film has just enough oxygen to close every shell. The learned potentials NEP89 and PET-MAD melted the film and cooled it over about 160 ps, with restraints that kept the faces' chosen bonds, the layers and a small dipole, and kept it from crystallising. It was chosen from several such quenches for a clean gap and a weak field in the channel, in r²SCAN. r²SCAN made and undid 24 defects in it, to let it settle, and relaxed its atoms and its period. A real interface has many local structures, and this is only one model.", "method": "Plane-wave PAW DFT in our DFT code, with waves that fade out about a cutoff of 510 eV and end at 561, the one k-point (¼, ¼, ¼) and 0.01 eV of Gaussian smearing. A model of springs sketched routes for this step, with its possible partners and the sides from which they meet. A learned potential followed those, and proposed 2 routes. The meta-GGA r²SCAN took a single point at each one's top, and relaxed the ends of each, with all atoms free in a fixed lattice. It ran a climbing-image nudged elastic band of five inner images on 2 of them, and the one with about the lowest top is given, with a preference for the named bonds and for low ends. The screened hybrid HSE06 then relaxed that route's ends and band again. The values in the double range-separated hybrid HISS and the long-range corrected hybrid LC-ωPBE are single points on HSE06's structures. The values in r²SCAN+rVV10 and the GGA RPBE are single points on r²SCAN's structures. The periodic images of each stage's fitted dipole are removed by this study's own model of layered dielectrics. Every functional's start, top and end were solved with a search for lower electronic states. This is one step at one site of one model, and another mechanism can be lower. The energies have no vibrations, tunnelling or temperature.", "known_errors": "Against 10 measured activation energies of H₂'s reaction with dangling bonds and of the H's loss, with zero-point terms, HSE06 was 0.35 eV off on average (16% of their size). That missed our marks, but beat predicting no change between like cases. The others' mean misses were: HISS 0.36 eV (17%), r²SCAN 0.39 eV (18%). At the Si and Ge of a channel, its barriers counted from H₂ in the gas were on average 0.33 eV too low (21%), and its energies to free an H atom 0.48 eV too high (18%). Some of the measured barriers count from H₂ dissolved in the oxide, which could move that first error by 0.1 eV (6%) either way. Those are all in Si, SiGe, SiC or SiO₂, and no other material's, passivant's or step's energy was checked. In 162 cases drawn at random, a wider search from another seed found a top over 0.1 eV lower in r²SCAN for 11, by up to 1.05 eV (65% of its barrier). In 124 cases, VASP's r²SCAN barrier on the same structures differed by 0.01 eV on average (0.9%). A site alone was relaxed once from the clean stack's structure, with no search for lower forms. ", "notes": ["In HSE06 the molecule starts bonded to Hf140, 0.85 eV under the separated parts, so the barrier from the start includes freeing it from there.", "In HSE06 and r²SCAN the H that is given off ends bonded to Si84, and not as a free atom."], "conventions": "The reaction energy is the end's less the start's. Each is this route's own local minimum, with the reactants or the products side by side, and their lowest form can lie well under it. Atoms keep their numbers in the clean stack, but for added ones and the site's own H, which follow those, and z runs across the layers. Each near atom is given in one periodic image, so a bond may cross the cell's edge. An IAO charge is an atom's charge in our DFT code's intrinsic atomic orbitals.", "bonds_in_HSE06": {"broken": ["Hf140–F290", "F290–H291"], "formed": ["Si84–H291", "Si91–F290"]}, "barrier_eV": {"HSE06": 1.83, "HISS": 2.03, "LC-ωPBE": 2.12, "r²SCAN": 1.73, "r²SCAN+rVV10": 1.71, "RPBE": 1.72}, "reverse_barrier_eV": {"HSE06": 1.67, "HISS": 1.87, "LC-ωPBE": 1.96, "r²SCAN": 1.72, "r²SCAN+rVV10": 1.69, "RPBE": 1.43}, "reaction_energy_eV": {"HSE06": 0.15, "HISS": 0.16, "LC-ωPBE": 0.17, "r²SCAN": 0.01, "r²SCAN+rVV10": 0.02, "RPBE": 0.3}, "eV over the neutral dangling bond alone and HF in the gas": {"start": {"HSE06": -0.85, "HISS": -0.91, "LC-ωPBE": -0.83, "r²SCAN": -1.01, "r²SCAN+rVV10": -1.15, "RPBE": -0.61}, "top": {"HSE06": 0.98, "HISS": 1.13, "LC-ωPBE": 1.29, "r²SCAN": 0.72, "r²SCAN+rVV10": 0.56, "RPBE": 1.11}, "end": {"HSE06": -0.69, "HISS": -0.74, "LC-ωPBE": -0.66, "r²SCAN": -1.0, "r²SCAN+rVV10": -1.13, "RPBE": -0.32}}, "eV over the neutral passivated site alone and a free H atom": {"start": {"HSE06": -0.83, "HISS": -0.76, "LC-ωPBE": -0.64, "r²SCAN": -0.87, "r²SCAN+rVV10": -0.94, "RPBE": -0.9}, "top": {"HSE06": 1.0, "HISS": 1.27, "LC-ωPBE": 1.48, "r²SCAN": 0.86, "r²SCAN+rVV10": 0.77, "RPBE": 0.82}, "end": {"HSE06": -0.67, "HISS": -0.6, "LC-ωPBE": -0.48, "r²SCAN": -0.86, "r²SCAN+rVV10": -0.92, "RPBE": -0.61}}, "reaction_energy_between_the_separated_parts_eV": {"HSE06": -0.02, "HISS": -0.14, "LC-ωPBE": -0.19, "r²SCAN": -0.13, "r²SCAN+rVV10": -0.21, "RPBE": 0.29}, "agreement_of_the_functionals": {"spread_of_the_barrier": "0.41 eV, or 22% of HSE06's barrier", "all_give_the_reaction_energy_one_sign": true}, "paths": {"HSE06": {"distance_along_it_angstrom": [0.0, 2.27, 4.81, 6.7, 8.23, 10.34, 11.43], "uncorrected_energy_eV": [0.0, 0.41, 0.74, 0.85, 0.81, 1.82, 0.15], "lengths_angstrom": {"Si84–H291": [5.78, 4.23, 3.75, 3.09, 3.29, 2.33, 1.54], "Si91–F290": [7.13, 6.08, 4.12, 3.28, 2.99, 1.87, 1.6], "Hf140–F290": [2.31, 3.23, 5.28, 6.19, 6.55, 7.73, 7.86], "F290–H291": [0.98, 0.94, 0.94, 0.94, 0.94, 1.09, 2.41]}}, "r²SCAN": {"distance_along_it_angstrom": [0.0, 1.96, 4.52, 5.95, 7.33, 9.16, 10.28], "uncorrected_energy_eV": [0.0, 0.36, 0.72, 0.88, 0.95, 1.72, 0.0], "lengths_angstrom": {"Si84–H291": [5.79, 4.38, 3.89, 3.39, 2.8, 2.39, 1.54], "Si91–F290": [7.12, 6.41, 4.55, 3.37, 2.87, 1.89, 1.6], "Hf140–F290": [2.29, 2.88, 4.84, 6.05, 6.66, 7.7, 7.84], "F290–H291": [0.99, 0.95, 0.94, 0.93, 0.93, 1.09, 2.41]}}}, "hydrogen's_vibrations_in_r²SCAN": {"moving_atoms_with_all_others_held": ["H291"], "harmonic_modes_per_cm": {"start": [793, 965, 2677], "top": ["865i", 585, 742], "end": [434, 562, 1817]}, "zero_point_energy_to_add_eV": {"barrier": {"H": -0.193, "D": -0.136}, "reverse_barrier": {"H": -0.092, "D": -0.065}, "reaction_energy": {"H": -0.1, "D": -0.071}}}, "rates": {"about": "Estimates as (kT/h) exp(−barrier/kT), with any zero-point term above, and with no entropy or tunnelling. They are for atoms that already lie as at that end, so the supply of a reactant isn't in them. A barrier under 0.15 eV has none, nor has a path with no top between its ends, or an end that is held or that lies over a dip. The isotope ratio is from the harmonic partition functions of the modes above. An error of 0.1 eV is a factor of 18 at 125 °C, and of 6 at 400 °C.", "forward at 125 °C": {"log10_per_second": {"HSE06": -7.8, "HISS": -10.3, "LC-ωPBE": -11.5, "r²SCAN": -6.5, "r²SCAN+rVV10": -6.3, "RPBE": -6.4}, "spread_in_decades": 5.2, "rate_over_that_with_D_for_every_moving_H": 4.8}, "forward at 400 °C": {"log10_per_second": {"HSE06": 0.9, "HISS": -0.6, "LC-ωPBE": -1.3, "r²SCAN": 1.6, "r²SCAN+rVV10": 1.8, "RPBE": 1.7}, "spread_in_decades": 3.1, "rate_over_that_with_D_for_every_moving_H": 2.5}, "reverse at 125 °C": {"log10_per_second": {"HSE06": -7.1, "HISS": -9.6, "LC-ωPBE": -10.7, "r²SCAN": -7.7, "r²SCAN+rVV10": -7.3, "RPBE": -4.0}, "spread_in_decades": 6.7, "rate_over_that_with_D_for_every_moving_H": 2.4}, "reverse at 400 °C": {"log10_per_second": {"HSE06": 1.3, "HISS": -0.2, "LC-ωPBE": -0.8, "r²SCAN": 1.0, "r²SCAN+rVV10": 1.2, "RPBE": 3.1}, "spread_in_decades": 3.9, "rate_over_that_with_D_for_every_moving_H": 1.8}}, "electrons_in_HSE06": {"gap of Si, eV": 1.13, "start": {"iao_charges": {"F290": -0.45, "H291": 0.48, "Si91": 0.52}, "hirshfeld_spins": {"Si91": 0.55}, "localised orbitals over the valence edge of Si": [{"eV": -0.07, "spin": "up", "filling": 1.0, "largest_shares": {"Si91": 0.4, "Si81": 0.08, "Si88": 0.07}}]}, "top": {"iao_charges": {"F290": -0.41, "H291": 0.31, "Si91": 0.94}, "hirshfeld_spins": {"H291": 0.13, "Si84": 0.1, "F290": 0.07, "Si92": 0.07}, "localised orbitals over the valence edge of Si": [{"eV": 1.04, "spin": "up", "filling": 1.0, "largest_shares": {"H291": 0.17, "Si79": 0.07, "Si92": 0.07, "Si84": 0.06}}]}, "end": {"iao_charges": {"F290": -0.53, "H291": -0.04, "Si91": 1.12}, "hirshfeld_spins": {"Si79": 0.24, "H291": 0.14, "Si92": 0.1, "Si84": 0.1}, "localised orbitals over the valence edge of Si": [{"eV": 0.82, "spin": "down", "filling": 0.0, "largest_shares": {"Si79": 0.2, "H291": 0.14, "Si92": 0.09, "Si84": 0.07}}]}}, "ends_in_HSE06": {"start": [{"atom": "F290", "bonds_angstrom": {"H291": 0.977, "Hf140": 2.309}, "bond_angles_degrees": [134.9]}, {"atom": "H291", "bonds_angstrom": {"F290": 0.977}}, {"atom": "Si91", "bonds_angstrom": {"O97": 1.657, "Si81": 2.314, "Si88": 2.323}, "bond_angles_degrees": [107.4, 107.8, 112.6]}], "end": [{"atom": "F290", "bonds_angstrom": {"Si91": 1.599}}, {"atom": "H291", "bonds_angstrom": {"Si84": 1.541}}, {"atom": "Si91", "bonds_angstrom": {"F290": 1.599, "O97": 1.647, "Si81": 2.308, "Si88": 2.316}, "bond_angles_degrees": [106.2, 106.5, 108.4, 108.6, 111.0, 116.1]}]}, "near_atoms_in_HSE06_angstrom": {"start": {"H291": [1.32, 3.14, 3.8], "F290": [2.12, 2.62, 4.0], "Si84": [2.08, 0.69, -1.38], "Si91": [-2.17, -1.06, -0.34], "O103": [0.34, 2.4, 1.27], "Si92": [1.11, 2.53, -0.21], "Si81": [-0.65, -2.17, -1.7], "Si76": [0.78, -0.71, -2.82], "O101": [0.88, -2.91, 0.98], "O106": [2.9, -0.79, 1.3], "Si95": [3.67, -0.45, -0.1], "O272": [-1.11, -2.24, 2.66], "Si88": [-3.35, 0.58, -1.49], "Si119": [0.4, -2.86, 2.52], "O97": [-3.27, -2.17, 0.2], "Si275": [-0.83, 3.13, 2.13], "O129": [-2.94, -0.27, 2.52], "O205": [-1.81, 2.07, 2.83], "Si217": [-2.57, -1.69, 3.21], "Si175": [-3.25, 1.31, 2.76], "O214": [-0.01, 3.95, 3.33], "O120": [0.47, -4.35, 3.12], "Si94": [-4.38, -3.3, -0.25], "Si80": [-4.75, -0.78, -2.84], "H104": [3.18, 4.59, 1.21], "Si254": [-0.08, -5.47, 4.13], "O173": [1.92, 2.01, 6.65], "O201": [4.48, 3.93, 4.54], "Hf140": [3.65, 2.61, 5.73], "O241": [0.78, 5.26, 5.46], "O286": [3.18, 4.04, 7.11]}, "top, those over 0.1 Å from the start": {"H291": [0.0, 0.0, 0.0], "F290": [-0.96, -0.21, 0.47], "Si84": [1.87, 0.62, -1.24], "Si91": [-2.2, -1.1, -0.6], "O103": [0.27, 2.49, 1.28], "Si92": [1.05, 2.61, -0.19], "Si81": [-0.65, -2.26, -1.81], "Si275": [-0.94, 3.18, 2.12], "O214": [-0.28, 4.06, 3.3], "O173": [1.95, 2.02, 6.48], "Hf140": [3.79, 2.58, 5.89]}, "end, those over 0.1 Å from the start": {"H291": [0.89, -0.02, -0.15], "F290": [-1.35, -0.32, 0.67], "Si84": [1.87, 0.56, -1.2], "Si91": [-2.19, -1.05, -0.47], "O103": [0.3, 2.52, 1.27], "Si92": [1.08, 2.63, -0.2], "O106": [2.99, -0.89, 1.31], "Si275": [-0.94, 3.16, 2.12], "O129": [-3.1, -0.31, 2.62], "O214": [-0.29, 4.05, 3.3], "O173": [1.94, 2.01, 6.48], "O201": [4.46, 3.83, 4.57], "Hf140": [3.78, 2.56, 5.89]}}, "other_routes_in_r²SCAN": ["Its top lies 0.12 eV over the given one's."], "run_times": ["r²SCAN relaxation in our DFT code (289 atoms): 156 s on 16 vCPUs (AMD EPYC).", "r²SCAN single point with a search for lower states in our DFT code, 6 runs (288 to 290 atoms): 170 to 281 s each on 32 vCPUs (AMD EPYC, Intel Xeon).", "sketches of the reaction's routes from a model of springs: 4 s on 2 vCPUs (Intel Xeon).", "searches for saddles and their ends with a learned potential, and not DFT (290 atoms): 61 s on one shared H100.", "r²SCAN single point in our DFT code, 2 runs (290 atoms): 180 to 222 s each on 16 vCPUs (AMD EPYC, Intel Xeon).", "r²SCAN relaxation of a reaction's end in our DFT code, 6 runs (288 to 290 atoms): 175 to 953 s each on 16 vCPUs (AMD EPYC, Intel Xeon).", "r²SCAN elastic band in our DFT code, 2 runs (290 atoms): 2,976 to 4,153 s each on 32 vCPUs (AMD EPYC, Intel Xeon).", "HSE06 relaxation in our DFT code (289 atoms): 481 s on 32 vCPUs (AMD EPYC).", "HSE06 single point with a search for lower states in our DFT code, 4 runs (289 to 290 atoms): 65 to 77 s each on one H100.", "HSE06 relaxation of a reaction's end in our DFT code, 2 runs (288 to 290 atoms): 854 to 2,669 s each on 32 vCPUs (AMD EPYC, Intel Xeon).", "HSE06 relaxation of a reaction's end in our DFT code (290 atoms): 44 s on one H100.", "HSE06 elastic band in our DFT code (290 atoms): 609 s on one H100.", "HSE06 single point with a search for lower states in our DFT code, 2 runs (288 to 289 atoms): 57 to 70 s each on one H200.", "HSE06 relaxation of a reaction's end in our DFT code (289 atoms): 24 s on one H200.", "HISS single point with a search for lower states in our DFT code, 3 runs (290 atoms): 81 to 89 s each on one H100.", "HISS single point with a search for lower states in our DFT code, 3 runs (288 to 289 atoms): 94 to 103 s each on one H200.", "RPBE single point with a search for lower states in our DFT code, 6 runs (288 to 290 atoms): 110 to 299 s each on 32 vCPUs (AMD EPYC).", "r²SCAN+rVV10 single point with a search for lower states in our DFT code, 6 runs (288 to 290 atoms): 104 to 462 s each on 32 vCPUs (AMD EPYC, Intel Xeon).", "LC-ωPBE single point with a search for lower states in our DFT code, 4 runs (289 to 290 atoms): 148 to 267 s each on one H100.", "LC-ωPBE single point with a search for lower states in our DFT code, 2 runs (288 to 289 atoms): 132 to 148 s each on one H200.", "r²SCAN displacements of hydrogen in our DFT code, 3 runs (290 atoms): 527 to 737 s each on 16 vCPUs (AMD EPYC)."]}